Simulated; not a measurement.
{"formula": "KAsSe2", "space_group": "Cc", "property": "relaxed structure and ground state", "method": {"name": "revPBE+D3", "program": "dft", "in_general": "The crystal is relaxed with density functional theory in a plane-wave PAW code, using revPBE+D3, with spin. That is revPBE, a GGA functional, with the D3(BJ) correction for dispersion forces. DFT starts from a learned potential's guess (PET-MAD or PET-OMat) where that lies near the starting structure, and from the starting structure too where the guess goes far. A few collinear magnetic orders are tried wherever a moment survives, and the relaxation keeps the starting symmetry unless such an order lowers it. All this is at 0 K, for perfectly ordered crystals, without zero-point energy, spin–orbit coupling or a Hubbard U.", "caveats": ["It is sometimes given in P1, a subgroup of this structure's Cc."]}, "values": {"volume_Å3_per_atom": 29.13, "density_g_per_cm3": 3.88, "formation_energy_eV_per_atom": -0.577, "band_gap_eV": 1.45, "least_direct_gap_eV": 1.53, "magnetic_order": "none"}, "structure": {"cell": {"a": 7.652, "b": 10.229, "c": 12.576, "beta": 108.73}, "sites": [["K", "4a", 0, 0.0256, 0], ["K", "4a", 0.0701, 0.2773, 0.777], ["As", "4a", 0.0188, 0.4364, 0.454], ["As", "4a", 0.0652, 0.3363, 0.1848], ["Se", "4a", 0.3037, 0.4898, 0.2094], ["Se", "4a", 0.3619, 0.2237, 0.0176], ["Se", "4a", 0.3377, 0.0451, 0.7496], ["Se", "4a", 0.3693, 0.141, 0.4843]], "relaxed_in": "revPBE+D3", "starting_structure": "a calculated one from the Materials Project", "before_relaxation": {"space_group": "Cc", "cell": {"a": 7.836, "b": 10.796, "c": 12.763, "beta": 107.81}, "sites": [["K", "4a", 0, 0.014, 0], ["K", "4a", 0.0596, 0.2744, 0.7615], ["As", "4a", 0.0119, 0.4261, 0.4442], ["As", "4a", 0.0746, 0.3511, 0.1783], ["Se", "4a", 0.3071, 0.4932, 0.2112], ["Se", "4a", 0.3431, 0.2189, 0.0012], ["Se", "4a", 0.3488, 0.0459, 0.7471], ["Se", "4a", 0.3921, 0.1241, 0.4842]]}}, "measured": ["Measured at an unlisted temperature: a = 7.750 Å, b = 10.576 Å, c = 12.627 Å and β = 107.87° (Sheldrick and Häusler, Zeitschrift für anorganische und allgemeine Chemie 561, 139, 1988; COD 1540955). The relaxed volume is 5.4% smaller. In the measured cell, the relaxed fractional coordinates put every atom within 0.18 Å of its measured place. One K atom's nearest K in the measured crystal lies at 4.19 Å, and in the relaxed one those two lie 3.97 Å apart. Either the calculation or the measurement may be at fault, since published coordinates are often much less sure than the cell."], "notes_on_the_results": {"notes": ["Relaxed KAsSe₂: space group Cc, 16 atoms in the primitive cell, 29.13 Å³ per atom, 3.88 g/cm³", "Neighbours: K1 has 7 Se at 3.29 to 3.54 Å and 2 As at 3.56 and 3.87 Å [1 more As at 4.21 Å]. K2 has 7 Se at 3.14 to 3.53 Å and 2 As at 3.77 and 3.84 Å [2 more As at 4.08 to 4.12 Å]. As1 has 3 Se (1 at 2.32, 1 at 2.47 and 1 at 2.50 Å) and 1 K at 3.56 Å. As2 has 3 Se (1 at 2.35, 1 at 2.47 and 1 at 2.50 Å) and 2 K at 3.84 and 3.87 Å. Se1 and Se2 have 1 As at 2.32 to 2.35 Å and 4 K at 3.14 to 3.48 Å. Se3 and Se4 have 2 As at 2.47 to 2.50 Å (94 to 95° apart) and 3 K at 3.22 to 3.54 Å. The shortest K–K distance is 3.97 Å.", "Formation energy: −0.577 eV per atom, from bcc K (space group Im-3m), grey As (space group R-3m) and trigonal Se (space group P3_121).", "Magnetism: no moments survive from a start with parallel spins.", "Band gap (revPBE+D3): 1.45 eV, indirect, from a point near k = (0, 0.29, 0) to a point near k = (0.05, 1, −0.25). The least direct gap is 1.53 eV, at a point near k = (0.05, 1, −0.24). Here k is in the reciprocal axes of the conventional cell."]}, "run_times": {"this_calculation": ["The learned potential PET-MAD, first guess at the structure, which DFT may not use (16 atoms): 12 s on 4 vCPUs (Intel Xeon).", "revPBE+D3 single point, 2 runs (16 atoms): 32 s (24 k-points, spin-polarised) and 37 s (75 k-points) on 4 vCPUs (Intel Xeon).", "revPBE+D3 relaxation (16 atoms, 24 k-points, 10 steps): 56 s on 4 vCPUs (Intel Xeon).", "revPBE+D3 single point with band energies (16 atoms, 24 k-points, bands at 80 k-points): 18 s on 16 vCPUs (AMD EPYC).", "revPBE+D3 single point with band energies, 2 runs (16 atoms, 24 k-points): 23 s (bands at 20 k-points) and 39 s (bands at 44 k-points) on 4 vCPUs (AMD EPYC).", "s-dftd3, D3 dispersion energies at several volumes (16 atoms): 1 s on 4 vCPUs (AMD EPYC).", "Together these used 18 vCPU-minutes."]}}